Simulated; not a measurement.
{"series": "Guests put into the same voids of amorphous Hf₄₁Si₁₁N₄₈, in which only the guest changes", "guest": "Zr", "host": "amorphous Hf₄₁Si₁₁N₄₈", "what": "One extra Zr atom, put in turn into each cell's roomiest void and the roomiest that lies 4.5 Å or more from that, and the lowest way that was found out of the place in which it comes to rest. That can be the site of a host atom, which it has pushed away. These are single hops, often uphill or with neighbours moving too, and not a path across the film.", "method": "Plane-wave PAW DFT in our DFT code, in neutral cells at the host's own lattice, with a Gaussian smearing of 0.1 eV and no vibrational terms. r²SCAN relaxed the atoms to about 0.025 eV/Å, and ran climbing-image elastic bands to 0.06, at the one k-point (¼, ¼, ¼) and without the program's default test that a top has only one unstable direction. Its energies are single points with a search for lower electronic states, on a shifted 2×2×2 mesh, with a smooth cutoff centred on 510 eV, and are extrapolated to no smearing. PBEsol and RPBE have the same structures, scaled to the host's volume in that functional, with no relaxation or search of their own, so a very low barrier can come out negative. They start from r²SCAN's state, or for a foreign guest from V to Ni afresh, with a moment on it.", "search": "The learned potential PET-MAD-S 1.6 let the guest fall, up to six times, to any lower state that it found within 2 Å or behind a barrier under 0.3 eV. It then pulled it in up to 16 directions until it rested in a well 2 Å or more away, and relaxed up to six of those paths. r²SCAN ran up to four of the lowest. From r²SCAN's start, another learned potential then made bands to up to 32 points around the guest, and r²SCAN ran up to three of the lowest. Where r²SCAN met a lower start, both searches proposed again from there, for up to six rounds in all. r²SCAN's lowest band from the last start that moves the guest 1.8 Å or more is given, with any that ends in a well preferred.", "definitions": "The solution energy is the cell's with the guest, less the host's and that of an atom of the guest's element. Where the host relaxed to a lower state once the guest was taken out, that state is the reference (host_settled_by_eV). The barrier is the path's top over its start, and the top over the element is the sum of those two. Any settling of the glass along the path counts in its top and end. Where the guest's resting place includes the chief moves of a still lower state, which the same cell reached once a guest was taken out in another run, that one is the reference (host_settled_in_another_run_by_eV). An element's reference is its crystal, relaxed in each functional: hexagonal close-packed Zr. A rate is (kT/h) exp(−barrier/kT), with that prefactor assumed, for a guest that is already at the start. It ignores the hop back, and so is no rate of diffusion. Neighbours lie within 0.45 Å of the sum of the two covalent radii. Charges and volumes are Bader's, and are null where the program warned of unstable basins at or beside the guest, and for Be, whose charges proved erratic. Moments are Hirshfeld's, and in a host that is otherwise no magnet a small one on the cell alone may be an artefact. atoms_near lists those within 3.6 Å of the guest, by their x, y and z from it in Å. band is at the one k-point, and gives each image's distance of the guest from its start in Å, and its energy in eV. Of the other bands, an unfinished one was usually stopped as too high, so its top is no saddle, and one to no well ends under 0.05 eV below its top. band's_warnings are the program's own codes. estimated_change_at_a_relaxed_volume_eV comes from the pressures and the bulk modulus, and isn't included in any value.", "lab_check": "This missed its check. It rests on three loose measurements of Cu's activation energy, with a mark of 25% on average. The last probably includes the energy of solution, and our mean top over the element is 58% under it. We found no value that we could use for amorphous Ta–N, Ta–Si–N, Ti–Si–N, W–N or a carbide. In 32 scored cases in metallic glasses the same barrier was on average 53% off, and too low in all. So these single hops' barriers and rates shouldn't be taken for those of long-range diffusion. No solution energy was checked.", "known_errors": "Sites differ, so in nitrides and carbides a case's mean solution energy has a standard error of about 0.24 eV (34% of its typical size), and its mean barrier one of 0.23 eV (18%). In other hosts those are 0.16 eV (26%) and 0.18 eV (16%). A missed path leaves a barrier too high, and a missed site leaves a solution energy too high and usually its barrier too low. A settling of the glass that no run exposed counts as binding, and leaves a solution energy too low. The later rounds of the search lowered the first round's top by over 0.1 eV in 161 of 791 voids. In 5% of hops the motion across the top is chiefly the host's, so the barrier of the guest's own step may differ. In 15 cases, a search twice as hard from another seed moved 90 solution energies by a mean of 0.24 eV (31% of their mean size): 22 down and 14 up by over 0.1 eV, and at worst by 2.0. It moved 88 barriers by a mean of 0.29 eV (22% of their mean size): 22 down and 24 up by over 0.1 eV, and at worst by 2.5. It moved those 15 cases' mean barriers by a mean of 0.16 eV (12% of their mean size). Going from the one k-point to the mesh moved 1309 barriers of voids and vacancies by a mean of 0.05 eV (5% of their mean size), and a 3×3×3 mesh then moved 16 voids' barriers by a mean of 0.02 eV (1% of their mean size). VASP's r²SCAN, on the same structures, differed from 23 barriers by a mean of 0.005 eV (0.5% of their mean size). The test of a top's order left 13 voids' barriers unchanged, 12 of them in metallic glasses. Three more, in trial cells of nitrides, gave no comparison, as the repeat found a lower start. No larger cell was tried.", "the_host": {"cells": "3 periodic cells with no surface, chosen from four or five for a low energy and no strong Bragg peak, though so small a cell can be partly ordered or demixed. Learned potentials quenched them from the melt (NEP89, under 1 GPa, at about 600 K/ps; PET-MAD-S 1.6 at about 300 K/ps), with springs to keep hot anions from pairing. The learned PET-MAD-S 1.6 annealed each briefly and kept whichever of 430 or more local disturbances, swaps of unlike atoms among them, lowered it, and r²SCAN relaxed it to about zero stress. Such a glass can still settle further, and a deposited film can be more porous, less pure or crystalline.", "atoms_in_a_cell": {"Hf": 46, "N": 54, "Si": 12}, "in_r²SCAN_without_spin": {"density_g_cm3": 9.89, "one_cell's_rough_bulk_modulus_GPa": 170, "states_at_the_Fermi_level_per_eV_and_atom": 0.15, "mean_Bader_charges_e": {"Hf": 2.19, "N": -1.85, "Si": -0.09}}}, "over_the_voids": {"solution_energy_eV": {"count": 6, "mean": {"r²SCAN": 0.05, "PBEsol": -0.54, "RPBE": 0.16}, "r²SCAN's_range": [-0.7], "r²SCAN's_standard_error": 0.24, "methods'_agreement_beyond_0.05_eV": {"on_each_member's_sign": {"agree": 2, "disagree": 2, "too_close_to_tell": 2}, "on_each_pair's_order": {"agree": 12, "disagree": 2, "too_close_to_tell": 1}}}, "barrier_eV": {"count": 6, "mean": {"r²SCAN": 1.33, "PBEsol": 1.31, "RPBE": 1.28}, "r²SCAN's_range": [0.65, 2.52], "r²SCAN's_standard_error": 0.28, "methods'_agreement_beyond_0.05_eV": {"on_each_member's_sign": {"agree": 6, "disagree": 0}, "on_each_pair's_order": {"agree": 13, "disagree": 2}}}, "top_over_the_element_eV": {"count": 6, "mean": {"r²SCAN": 1.38, "PBEsol": 0.78, "RPBE": 1.44}, "r²SCAN's_range": [0.93, 1.82], "r²SCAN's_standard_error": 0.15, "methods'_agreement_beyond_0.05_eV": {"on_each_member's_sign": {"agree": 6, "disagree": 0}, "on_each_pair's_order": {"agree": 11, "disagree": 1, "too_close_to_tell": 3}}}}, "voids": [{"cell": 1, "solution_energy_eV": {"r²SCAN": -0.09, "PBEsol": -0.69, "RPBE": 0.14}, "barrier_eV": {"r²SCAN": 1.02, "PBEsol": 0.9, "RPBE": 0.85}, "top_over_the_element_eV": {"r²SCAN": 0.93, "PBEsol": 0.21}, "end_over_start_eV": {"r²SCAN": 0.52, "PBEsol": 0.38, "RPBE": 0.38}, "log10_of_the_hop's_rate_per_s": {"100 °C": {"r²SCAN": -0.9, "PBEsol": 0.8, "RPBE": 1.5, "spread": 2.4}, "400 °C": {"r²SCAN": 5.5, "PBEsol": 6.4, "RPBE": 6.8, "spread": 1.3}}, "in_r²SCAN": {"start's_distance_from_the_void_Å": 0.7, "at_the_start": {"neighbours": {"Hf": {"count": 7, "shortest_Å": 2.82, "mean_Å": 3.14}, "N": {"count": 4, "shortest_Å": 2.25, "mean_Å": 2.31}, "Si": {"count": 1, "shortest_Å": 2.72, "mean_Å": 2.72}}, "charge_e": 1.58, "volume_Å³": 14.4, "moment_μB": 0.0, "atoms_near": "N 2.02 -0.12 0.99; N -1.84 -0.89 -1.02; N -1.17 1.86 -0.81; N 1.22 1.12 -1.69; Si 0.65 -1.70 -2.03; Hf -0.80 0.65 -2.62; Hf 0.94 -0.18 2.86; Hf 2.89 0.08 -0.93; Hf -1.26 2.55 1.19; N -2.29 0.77 1.93; Hf -1.34 -2.93 -0.32; N 0.05 1.64 2.89; Hf -3.32 -0.24 0.33; Si 0.91 -3.07 1.23; Hf 0.59 3.20 -1.22; N 0.95 3.36 0.76"}, "host_atoms_displaced_over_1_Å_at_the_start": {}, "rise_in_the_cell's_pressure_on_insertion_GPa": 0.41, "estimated_change_at_a_relaxed_volume_eV": {"solution_energy": -0.01, "barrier": -0.03}, "at_the_top": {"neighbours": {"Hf": {"count": 8, "shortest_Å": 2.88, "mean_Å": 3.2}, "N": {"count": 5, "shortest_Å": 2.05, "mean_Å": 2.29}}, "charge_e": 1.85, "volume_Å³": 14.3, "moment_μB": 0.0, "atoms_near": "N -0.38 2.01 -0.03; N 0.08 -0.38 -2.10; N 0.69 -1.93 0.61; N -1.09 0.10 1.99; N -2.46 0.42 -1.33; Hf 1.46 -1.93 -1.57; Hf -0.91 1.82 -2.10; Hf -2.79 1.08 0.61; Hf -0.16 2.02 2.31; Hf -0.20 -1.69 2.64; Hf 1.70 2.88 -0.32; N 3.21 -1.37 -0.61; Hf 2.77 -1.77 1.38; Hf -1.97 -1.22 -2.75"}, "moving_most_across_the_top": "the guest", "at_the_end": {"neighbours": {"Hf": {"count": 8, "shortest_Å": 2.79, "mean_Å": 3.16}, "N": {"count": 5, "shortest_Å": 2.08, "mean_Å": 2.36}, "Si": {"count": 1, "shortest_Å": 3.2, "mean_Å": 3.2}}, "charge_e": 1.71, "volume_Å³": 14.0, "moment_μB": 0.0}, "jump_Å": 2.66, "neighbours_left_behind": 6, "other_atoms_that_moved_over_1_Å": [], "band": [[0.0, 0.0], [0.0, 0.12], [0.4, 0.42], [1.3, 0.44], [1.4, 0.51], [1.4, 0.57], [1.4, 0.64], [1.5, 0.53], [2.0, 1.07], [2.5, 0.58], [2.7, 0.43]], "other_bands'_tops_eV": ["1.09", "1.12", "1.46", "1.87 (unfinished)", "3.18 (unfinished)"], "moved_with_spin": false, "rise_in_the_cell's_pressure_from_start_to_top_GPa": 0.69}}, {"cell": 1, "solution_energy_eV": {"r²SCAN": -0.7, "PBEsol": -1.08, "RPBE": -0.66}, "barrier_eV": {"r²SCAN": 2.52, "PBEsol": 2.72, "RPBE": 2.56}, "top_over_the_element_eV": {"r²SCAN": 1.82, "PBEsol": 1.64, "RPBE": 1.9}, "end_over_start_eV": {"r²SCAN": 2.15, "PBEsol": 2.17, "RPBE": 2.11}, "log10_of_the_hop's_rate_per_s": {"100 °C": {"r²SCAN": -21.2, "PBEsol": -23.8, "RPBE": -21.7, "spread": 2.6}, "400 °C": {"r²SCAN": -5.7, "PBEsol": -7.2, "RPBE": -6.0, "spread": 1.5}}, "in_r²SCAN": {"start's_distance_from_the_void_Å": 0.3, "at_the_start": {"neighbours": {"Hf": {"count": 8, "shortest_Å": 3.02, "mean_Å": 3.19}, "N": {"count": 5, "shortest_Å": 2.16, "mean_Å": 2.28}, "Si": {"count": 1, "shortest_Å": 2.67, "mean_Å": 2.67}}, "charge_e": 1.95, "volume_Å³": 12.0, "moment_μB": 0.0, "atoms_near": "N 1.52 -0.39 1.49; N -1.68 -0.76 1.34; N -0.01 -2.16 -0.77; N -0.96 2.07 0.24; N -1.65 0.21 -1.68; Si 1.75 1.43 -1.42; Hf -2.87 0.91 0.28; Hf -0.76 2.12 -2.02; Hf -0.06 -0.50 3.04; Hf 2.13 -2.23 -0.31; Hf -1.83 -1.83 -1.79; Hf 0.97 3.10 0.57; Hf 3.20 0.71 0.71; Hf -0.77 -3.29 0.96"}, "host_atoms_displaced_over_1_Å_at_the_start": {"Hf": 1}, "rise_in_the_cell's_pressure_on_insertion_GPa": 1.39, "estimated_change_at_a_relaxed_volume_eV": {"solution_energy": -0.06, "barrier": 0.02}, "at_the_top": {"neighbours": {"Hf": {"count": 8, "shortest_Å": 3.0, "mean_Å": 3.33}, "N": {"count": 3, "shortest_Å": 2.19, "mean_Å": 2.26}, "Si": {"count": 2, "shortest_Å": 2.75, "mean_Å": 2.85}}, "charge_e": 1.63, "volume_Å³": 15.2, "moment_μB": 0.0}, "moving_most_across_the_top": "the guest", "at_the_end": {"neighbours": {"Hf": {"count": 9, "shortest_Å": 3.07, "mean_Å": 3.28}, "N": {"count": 4, "shortest_Å": 2.2, "mean_Å": 2.34}, "Si": {"count": 1, "shortest_Å": 2.68, "mean_Å": 2.68}}, "charge_e": 1.7, "volume_Å³": 14.2, "moment_μB": 0.0}, "jump_Å": 3.04, "neighbours_left_behind": 10, "other_atoms_that_moved_over_1_Å": ["Hf 3.0", "Si 2.7", "N 1.0"], "band": [[0.0, 0.0], [0.1, 0.06], [0.2, 0.32], [0.3, 1.1], [0.3, 2.04], [0.3, 1.93], [0.5, 2.02], [1.4, 2.33], [2.1, 2.46], [2.7, 2.31], [3.0, 2.16]], "other_bands'_tops_eV": ["2.89", "3.95", "2.85 (unfinished)", "3.20 (unfinished)"], "proposed_paths_that_gave_no_band": 1, "moved_with_spin": false, "rise_in_the_cell's_pressure_from_start_to_top_GPa": -0.33}}, {"cell": 2, "solution_energy_eV": {"r²SCAN": -0.15, "PBEsol": -0.54, "RPBE": 0.02}, "barrier_eV": {"r²SCAN": 1.59, "PBEsol": 1.56, "RPBE": 1.33}, "top_over_the_element_eV": {"r²SCAN": 1.45, "PBEsol": 1.02, "RPBE": 1.35}, "end_over_start_eV": {"r²SCAN": 0.97, "PBEsol": 1.1, "RPBE": 0.65}, "log10_of_the_hop's_rate_per_s": {"100 °C": {"r²SCAN": -8.6, "PBEsol": -8.1, "RPBE": -5.1, "spread": 3.5}, "400 °C": {"r²SCAN": 1.2, "PBEsol": 1.5, "RPBE": 3.2, "spread": 2.0}}, "in_r²SCAN": {"start's_distance_from_the_void_Å": 0.3, "at_the_start": {"neighbours": {"Hf": {"count": 9, "shortest_Å": 3.06, "mean_Å": 3.24}, "N": {"count": 6, "shortest_Å": 2.07, "mean_Å": 2.27}}, "charge_e": 2.24, "volume_Å³": 11.1, "moment_μB": 0.0}, "host_atoms_displaced_over_1_Å_at_the_start": {"N": 2, "Si": 2}, "rise_in_the_cell's_pressure_on_insertion_GPa": 0.53, "estimated_change_at_a_relaxed_volume_eV": {"solution_energy": -0.01, "barrier": -0.04}, "at_the_top": {"neighbours": {"Hf": {"count": 8, "shortest_Å": 2.81, "mean_Å": 3.3}, "N": {"count": 6, "shortest_Å": 2.09, "mean_Å": 2.4}}, "charge_e": 1.93, "volume_Å³": 14.0, "moment_μB": 0.0, "atoms_near": "N 1.28 -1.52 0.64; N -1.93 -0.48 1.01; N 1.56 0.54 -1.63; N -1.38 -0.08 -2.01; N 2.00 1.16 0.96; Hf 0.89 2.60 -0.57; N 0.35 -0.17 2.80; Hf 2.89 -0.55 -0.35; Hf -0.41 -2.15 2.10; Hf -2.90 -0.69 -0.80; N -0.09 3.18 1.18; Hf 0.20 0.86 -3.33; Hf -0.02 1.86 2.94"}, "moving_most_across_the_top": "the guest", "at_the_end": {"neighbours": {"Hf": {"count": 7, "shortest_Å": 2.77, "mean_Å": 3.16}, "N": {"count": 6, "shortest_Å": 2.17, "mean_Å": 2.35}}, "charge_e": 1.88, "volume_Å³": 13.5, "moment_μB": 0.0, "cell's_moment_μB": 0.4}, "jump_Å": 2.44, "neighbours_left_behind": 9, "other_atoms_that_moved_over_1_Å": ["N 2.2", "Si 1.4", "N 1.2", "N 1.1", "Si 1.1", "N 1.0", "N 1.0"], "band": [[0.0, 0.0], [0.1, 0.05], [0.2, 0.63], [0.2, 0.46], [0.5, 0.9], [0.7, 0.74], [0.6, 0.72], [0.7, 0.77], [1.1, 1.04], [1.6, 1.5], [2.4, 0.79]], "other_bands'_tops_eV": ["1.77", "1.77", "1.77", "2.27 (unfinished)", "3.56 (unfinished)"], "moved_with_spin": false, "rise_in_the_cell's_pressure_from_start_to_top_GPa": 0.73}}, {"cell": 2, "doubts": ["Some of these results are doubtful; see the notes after them."], "barrier_eV": {"PBEsol": 0.46, "RPBE": 1.02}, "end_over_start_eV": {"PBEsol": 0.49, "RPBE": 1.02}, "log10_of_the_hop's_rate_per_s": {"100 °C": {"r²SCAN": 1.9, "PBEsol": 6.6, "RPBE": -0.9, "spread": 7.5}, "400 °C": {"r²SCAN": 7.0, "PBEsol": 9.7, "RPBE": 5.5, "spread": 4.2}}, "in_r²SCAN": {"start's_distance_from_the_void_Å": 1.5, "at_the_start": {"neighbours": {"Hf": {"count": 8, "shortest_Å": 2.92, "mean_Å": 3.32}, "N": {"count": 6, "shortest_Å": 2.15, "mean_Å": 2.32}, "Si": {"count": 2, "shortest_Å": 2.6, "mean_Å": 2.78}}, "charge_e": 1.93, "volume_Å³": 12.0, "moment_μB": 0.0, "cell's_moment_μB": 0.4, "atoms_near": "N 0.94 1.30 -1.44; N 0.64 -1.51 1.46; N -1.34 -0.33 -1.74; N 0.52 1.16 1.96; N 1.32 -1.22 -1.72; N -2.21 0.07 1.18; Si 0.35 0.06 -2.58; Hf -0.86 -0.24 2.78; Hf -2.49 1.46 -0.53; Si -0.05 2.63 1.34; Hf 2.17 -2.07 0.15; Hf 2.46 0.29 2.02; Hf 2.94 0.49 -1.17; Hf 0.37 3.32 -1.33"}, "host_atoms_displaced_over_1_Å_at_the_start": {}, "rise_in_the_cell's_pressure_on_insertion_GPa": 1.95, "estimated_change_at_a_relaxed_volume_eV": {"solution_energy": -0.11, "barrier": 0.11}, "at_the_top": {"neighbours": {"Hf": {"count": 8, "shortest_Å": 2.9, "mean_Å": 3.15}, "N": {"count": 5, "shortest_Å": 2.22, "mean_Å": 2.4}}, "charge_e": 1.51, "volume_Å³": 15.3, "moment_μB": 0.1, "cell's_moment_μB": 0.1, "atoms_near": "N -0.28 1.17 -1.87; N 1.89 1.04 0.82; N -1.47 1.84 0.61; N -0.05 -0.13 2.50; N -2.05 -1.09 -0.99; Hf -2.86 0.31 0.36; Hf 0.14 2.04 2.05; N 0.44 -1.87 -2.29; Hf 2.97 -0.20 -0.54; Hf -1.19 -0.56 -2.80; Hf -0.86 -2.93 -0.69; N -0.12 -2.98 1.17; Hf -0.59 3.11 -0.91; Hf 2.10 -0.66 2.50; Si 1.10 1.75 -2.84; Hf -1.24 -2.03 2.61; N 2.45 0.65 -2.53"}, "moving_most_across_the_top": "N, 3.2 Å from the guest", "at_the_end": {"neighbours": {"Hf": {"count": 8, "shortest_Å": 2.92, "mean_Å": 3.13}, "N": {"count": 6, "shortest_Å": 2.27, "mean_Å": 2.45}}, "charge_e": 1.55, "volume_Å³": 14.7, "moment_μB": 0.0}, "jump_Å": 2.39, "neighbours_left_behind": 8, "other_atoms_that_moved_over_1_Å": ["Hf 1.1", "N 1.1"], "band": [[0.0, 0.0], [0.1, 0.24], [0.5, 0.55], [0.8, 0.62], [1.2, 0.48], [1.7, 0.15], [1.9, 0.39], [2.2, 0.9], [2.4, 0.85]], "other_bands'_tops_eV": ["1.06 (unfinished)", "1.97 (unfinished)", "2.60 (unfinished)"], "moved_with_spin": false, "rise_in_the_cell's_pressure_from_start_to_top_GPa": -1.95}, "notes_on_the_results": {"doubts": ["The end lies under 0.05 eV below the top, on the band or in the single points, so the guest may fall straight back."]}}, {"cell": 3, "solution_energy_eV": {"r²SCAN": -0.23, "PBEsol": -1.2, "RPBE": 0.04}, "barrier_eV": {"r²SCAN": 1.38, "PBEsol": 1.41, "RPBE": 1.19}, "top_over_the_element_eV": {"r²SCAN": 1.15, "PBEsol": 0.21, "RPBE": 1.23}, "end_over_start_eV": {"r²SCAN": 0.89, "PBEsol": 1.0, "RPBE": 0.72}, "log10_of_the_hop's_rate_per_s": {"100 °C": {"r²SCAN": -5.8, "PBEsol": -6.1, "RPBE": -3.2, "spread": 2.9}, "400 °C": {"r²SCAN": 2.8, "PBEsol": 2.6, "RPBE": 4.2, "spread": 1.6}}, "host_settled_by_eV": {"r²SCAN": 0.12}, "in_r²SCAN": {"start's_distance_from_the_void_Å": 0.2, "at_the_start": {"neighbours": {"Hf": {"count": 8, "shortest_Å": 2.86, "mean_Å": 3.21}, "N": {"count": 5, "shortest_Å": 2.15, "mean_Å": 2.4}, "Si": {"count": 1, "shortest_Å": 2.77, "mean_Å": 2.77}}, "charge_e": 1.63, "volume_Å³": 13.7, "moment_μB": 0.0, "atoms_near": "N 1.22 -1.38 1.10; N 1.19 -0.61 -1.69; N -2.08 -0.21 0.73; N -0.15 1.56 2.05; Si 2.54 0.56 -0.96; Hf 0.85 2.72 0.23; N -0.50 -2.61 -1.12; Hf -0.82 -1.23 -2.72; Hf 2.51 0.28 1.85; Hf -2.29 -2.14 -0.03; Hf 1.89 -2.41 -0.67; Hf -1.58 -0.01 2.74; Si -0.42 2.55 -2.17; N -0.92 1.12 -3.10; N -2.73 -0.61 -2.03; Hf -3.31 1.08 -0.56"}, "host_atoms_displaced_over_1_Å_at_the_start": {}, "rise_in_the_cell's_pressure_on_insertion_GPa": -0.97, "estimated_change_at_a_relaxed_volume_eV": {"solution_energy": -0.01, "barrier": -0.04}, "at_the_top": {"neighbours": {"Hf": {"count": 8, "shortest_Å": 2.76, "mean_Å": 3.22}, "N": {"count": 4, "shortest_Å": 2.05, "mean_Å": 2.24}, "Si": {"count": 1, "shortest_Å": 2.74, "mean_Å": 2.74}}, "charge_e": 1.79, "volume_Å³": 13.8, "moment_μB": 0.0, "atoms_near": "N -0.19 -1.98 -0.47; N -0.80 1.93 0.77; N -0.48 -0.70 2.10; N -2.34 -0.04 -0.57; Si 1.65 0.68 -2.08; Hf -2.31 0.27 1.50; Hf 0.20 2.86 -1.15; N 2.24 0.80 2.09; Hf -2.25 -1.97 -1.21; Hf 1.03 -2.31 -2.02; Hf -0.67 -2.84 1.45; Hf 2.96 1.38 0.21; N 0.81 -0.54 -3.14; Hf 0.70 2.54 2.15; Hf 1.21 -0.75 3.22"}, "moving_most_across_the_top": "the guest", "at_the_end": {"neighbours": {"Hf": {"count": 8, "shortest_Å": 2.88, "mean_Å": 3.17}, "N": {"count": 4, "shortest_Å": 2.05, "mean_Å": 2.22}, "Si": {"count": 1, "shortest_Å": 2.81, "mean_Å": 2.81}}, "charge_e": 1.74, "volume_Å³": 13.5, "moment_μB": 0.0}, "jump_Å": 2.15, "neighbours_left_behind": 5, "other_atoms_that_moved_over_1_Å": ["Hf 1.4"], "band": [[0.0, 0.0], [0.0, 0.03], [0.1, 0.26], [0.3, 0.72], [0.6, 1.11], [0.9, 1.22], [1.2, 1.4], [1.6, 1.48], [2.0, 1.19], [2.1, 1.02]], "other_bands'_tops_eV": ["1.49", "1.96 (unfinished)", "2.28 (unfinished)", "2.71 (unfinished)", "1.86 (unfinished)"], "moved_with_spin": false, "rise_in_the_cell's_pressure_from_start_to_top_GPa": 2.05}}, {"cell": 3, "solution_energy_eV": {"r²SCAN": 0.48, "PBEsol": -0.13, "RPBE": 0.53}, "barrier_eV": {"r²SCAN": 0.65, "PBEsol": 0.83, "RPBE": 0.71}, "top_over_the_element_eV": {"r²SCAN": 1.13, "PBEsol": 0.69, "RPBE": 1.24}, "end_over_start_eV": {"r²SCAN": 0.08, "PBEsol": -0.05, "RPBE": 0.23}, "log10_of_the_hop's_rate_per_s": {"100 °C": {"r²SCAN": 4.1, "PBEsol": 1.7, "RPBE": 3.3, "spread": 2.4}, "400 °C": {"r²SCAN": 8.3, "PBEsol": 7.0, "RPBE": 7.8, "spread": 1.3}}, "host_settled_in_another_run_by_eV": {"r²SCAN": 0.25}, "in_r²SCAN": {"start's_distance_from_the_void_Å": 0.4, "at_the_start": {"neighbours": {"Hf": {"count": 9, "shortest_Å": 2.81, "mean_Å": 3.27}, "N": {"count": 5, "shortest_Å": 2.11, "mean_Å": 2.41}, "Si": {"count": 2, "shortest_Å": 2.64, "mean_Å": 2.84}}, "charge_e": 1.55, "volume_Å³": 13.8, "moment_μB": 0.0, "cell's_moment_μB": 0.6, "atoms_near": "N 1.92 -0.88 0.05; N -1.44 0.38 -1.85; N -0.82 -2.26 0.01; N -1.23 2.10 0.29; Si -1.67 1.09 1.73; N -2.56 -0.19 0.86; Hf 0.02 2.27 -1.65; Si 2.28 2.00 0.02; Hf 0.95 0.11 2.94; Hf -1.52 -1.77 2.05; Hf 1.10 -2.87 0.71; Hf -2.60 -1.43 -1.06; N 1.04 1.00 -2.98; Hf 2.67 0.17 -1.97; N 0.57 -2.02 2.73; Hf 0.36 2.98 1.77"}, "host_atoms_displaced_over_1_Å_at_the_start": {}, "rise_in_the_cell's_pressure_on_insertion_GPa": 0.93, "estimated_change_at_a_relaxed_volume_eV": {"solution_energy": -0.04, "barrier": 0.02}, "at_the_top": {"neighbours": {"Hf": {"count": 6, "shortest_Å": 2.75, "mean_Å": 3.09}, "N": {"count": 2, "shortest_Å": 2.11, "mean_Å": 2.29}, "Si": {"count": 2, "shortest_Å": 2.61, "mean_Å": 2.63}}, "charge_e": 1.14, "volume_Å³": 16.3, "moment_μB": 0.0}, "moving_most_across_the_top": "the guest", "at_the_end": {"neighbours": {"Hf": {"count": 8, "shortest_Å": 2.75, "mean_Å": 3.39}, "N": {"count": 3, "shortest_Å": 2.21, "mean_Å": 2.37}, "Si": {"count": 4, "shortest_Å": 2.64, "mean_Å": 2.89}}, "charge_e": 1.42, "volume_Å³": 15.0, "moment_μB": 0.0}, "jump_Å": 2.15, "neighbours_left_behind": 7, "other_atoms_that_moved_over_1_Å": ["Si 1.7", "Hf 1.2"], "band": [[0.0, 0.0], [0.1, 0.06], [0.3, 0.38], [0.9, 0.73], [1.1, 0.54], [1.1, 0.56], [1.1, 0.39], [1.1, 0.08], [1.4, 0.31], [1.7, 0.2], [2.1, 0.16]], "band's_warnings": ["neb_end_point"], "other_bands'_tops_eV": ["0.79", "0.92", "1.22 (unfinished)", "2.32 (unfinished)", "4.55 (unfinished)"], "moved_with_spin": false, "rise_in_the_cell's_pressure_from_start_to_top_GPa": -0.36}}], "run_times": ["a search for paths on the learned potential PET-MAD-S 1.6 (113 atoms): 3,247 s on 16 vCPUs (Intel Xeon).", "r²SCAN relaxations and elastic bands in our DFT code, for a guest in a void, 17 runs (113 atoms): 30 to 159 s each on one H100.", "searches for saddles and their ends with a learned potential, and not DFT, 8 runs (113 atoms): 34 to 122 s each on one shared H100.", "searches for lower electronic states, and single points in r²SCAN, PBEsol and RPBE, in our DFT code, 11 runs (112 to 113 atoms): 38 to 174 s each on one H100.", "a search for paths on the learned potential PET-MAD-S 1.6, 3 runs (113 atoms): 1,857 to 2,173 s each on 4 vCPUs (Intel Xeon).", "r²SCAN relaxation of an element's crystal in our DFT code (2 atoms): 12 s on 8 vCPUs (AMD EPYC).", "PBEsol relaxation of an element's crystal in our DFT code (2 atoms): 8 s on 8 vCPUs (AMD EPYC).", "RPBE relaxation of an element's crystal in our DFT code (2 atoms): 9 s on 8 vCPUs (AMD EPYC)."]}